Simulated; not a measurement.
{"formula": "Ti2GaN", "space_group": "P6_3/mmc", "property": "formation and cohesive energy", "units": {"formation energy": "eV per atom", "cohesive energy": "eV per atom"}, "notes": ["These energies are for 0 K, without zero-point motion, and without spin–orbit coupling unless their method names it.", "The starting structure is a calculated one from the Materials Project, with 8 atoms in the primitive cell.", "A method without structure_from relaxed the crystal itself. Its time sums all of its runs on this crystal, with any search of magnetic orders. A method with structure_from starts from that ground state, whose runs its time leaves out, and so does one with relaxed_again_from, which then relaxes the crystal by its own method. Runs on elements and free atoms, which many crystals share, are mostly left out too. Machines differ, so like runs' times can differ severalfold. K-points are counted before symmetry."], "calculated": {"the local density approximation": [{"method": "LDA", "program": "our DFT code", "notes": ["Its PAW files were made for PBE, and in tests two programs' LDA formation energies typically differed by 0.01 eV per atom, and by 0.02 in oxides."], "values": {"formation energy": -1.457}, "vCPU_hours": 0.049, "longest_run": "Our DFT code, LDA relaxation (8 atoms, 507 k-points, 6 steps): 8 s on 4 vCPUs (AMD EPYC)"}], "GGAs": [{"method": "AM05", "program": "VASP 6.6.1", "notes": ["H₂ and N₂ may have been run in smaller boxes in this functional, which moves their energies by about 4 and 3 meV per atom."], "values": {"formation energy": -1.296}}, {"method": "BLYP", "program": "our DFT code", "values": {"formation energy": -1.111}, "vCPU_hours": 0.062, "longest_run": "Our DFT code, BLYP relaxation (8 atoms, 432 k-points, 6 steps): 9 s on 4 vCPUs (AMD EPYC)"}, {"method": "PBE", "program": "our DFT code", "values": {"formation energy": -1.208}, "vCPU_hours": 0.061, "longest_run": "Our DFT code, PBE relaxation (8 atoms, 432 k-points, 5 steps): 10 s on 4 vCPUs (AMD EPYC)"}, {"method": "PBEsol", "program": "our DFT code", "values": {"formation energy": -1.339}, "vCPU_hours": 0.05, "longest_run": "Our DFT code, PBEsol relaxation (8 atoms, 432 k-points, 5 steps): 10 s on 4 vCPUs (AMD EPYC)"}, {"method": "revPBE", "program": "our DFT code", "values": {"formation energy": -1.118}, "vCPU_hours": 0.06, "longest_run": "Our DFT code, revPBE relaxation (8 atoms, 432 k-points, 7 steps): 11 s on 4 vCPUs (AMD EPYC)"}, {"method": "RPBE", "program": "our DFT code", "values": {"formation energy": -1.099}, "vCPU_hours": 0.061, "longest_run": "Our DFT code, RPBE relaxation (8 atoms, 432 k-points, 6 steps): 11 s on 4 vCPUs (AMD EPYC)"}], "GGAs with dispersion forces": [{"method": "BEEF-vdW", "program": "VASP 6.6.1", "values": {"formation energy": -1.147}}, {"method": "optB86b-vdW", "program": "VASP 6.6.1", "values": {"formation energy": -1.329}}, {"method": "optB88-vdW", "program": "VASP 6.6.1", "values": {"formation energy": -1.309}}, {"method": "PBE+D3", "program": "our DFT code", "values": {"formation energy": -1.292}, "vCPU_hours": 0.051, "longest_run": "Our DFT code, PBE+D3 relaxation (8 atoms, 432 k-points, 6 steps): 9 s on 4 vCPUs (AMD EPYC)"}, {"method": "rev-vdW-DF2", "program": "VASP 6.6.1", "values": {"formation energy": -1.312}}, {"method": "revPBE+D3", "program": "our DFT code", "values": {"formation energy": -1.291}, "vCPU_hours": 0.062, "longest_run": "Our DFT code, revPBE+D3 relaxation (8 atoms, 432 k-points, 6 steps): 10 s on 4 vCPUs (AMD EPYC)"}, {"method": "rVV10", "program": "VASP 6.6.1", "values": {"formation energy": -1.196}}, {"method": "vdW-DF-cx", "program": "VASP 6.6.1", "values": {"formation energy": -1.349}}, {"method": "vdW-DF2", "program": "VASP 6.6.1", "values": {"formation energy": -1.077}}, {"method": "vdW-DF3-opt2", "program": "VASP 6.6.1", "values": {"formation energy": -1.333}}], "meta-GGAs": [{"method": "LAK", "program": "VASP 6.6.1", "values": {"formation energy": -1.22}, "notes_on_the_results": {"notes": ["Its formation energy is from ω-Ti (space group P6/mmm, ferrimagnetic in LAK, unlike the real metal; LAK puts this form 16 meV per atom lower than hcp Ti), α-Ga (space group Cmce) and N₂ molecules."]}}, {"method": "MS2", "program": "VASP 6.6.1", "values": {"formation energy": -1.295}}, {"method": "OFR2", "program": "VASP 6.6.1", "notes": ["In our tests this functional took one or more elements, which it isn't run on, to energies that seem too low by over 0.1 eV per atom. A compound could do the same."], "values": {"formation energy": -1.325}}, {"method": "revTPSS", "program": "VASP 6.6.1", "notes": ["In our tests this functional took one or more elements, which it isn't run on, to energies that seem too low by over 0.1 eV per atom. A compound could do the same."], "values": {"formation energy": -1.305}}, {"method": "r²SCAN", "program": "our DFT code", "values": {"formation energy": -1.326, "cohesive energy": 5.57}, "vCPU_hours": 0.092, "longest_run": "Our DFT code, r²SCAN single point (8 atoms, 1,156 k-points): 12 s on 4 vCPUs (AMD EPYC)", "notes_on_the_results": {"notes": ["Its formation energy is from ω-Ti (space group P6/mmm, lower in r²SCAN than its usual form), α-Ga (space group Cmce) and N₂ molecules."]}}, {"method": "r²SCAN", "program": "VASP 6.6.1", "values": {"formation energy": -1.331, "cohesive energy": 5.57}, "notes_on_the_results": {"notes": ["Its formation energy is from ω-Ti (space group P6/mmm, lower in r²SCAN than its usual form), α-Ga (space group Cmce) and N₂ molecules."]}}, {"method": "r²SCAN+D3", "program": "our DFT code", "values": {"formation energy": -1.367}, "vCPU_hours": 0.079, "longest_run": "Our DFT code, r²SCAN+D3 relaxation (8 atoms, 432 k-points, 5 steps): 9 s on 4 vCPUs (AMD EPYC)"}, {"method": "r²SCAN+D4", "program": "our DFT code", "values": {"formation energy": -1.37}, "vCPU_hours": 0.086, "longest_run": "Our DFT code, r²SCAN+D4 relaxation (8 atoms, 432 k-points, 5 steps): 10 s on 4 vCPUs (AMD EPYC)"}, {"method": "r²SCAN+rVV10", "program": "our DFT code", "values": {"formation energy": -1.372, "cohesive energy": 5.79}, "vCPU_hours": 0.082, "longest_run": "Our DFT code, r²SCAN+rVV10 relaxation (8 atoms, 432 k-points, 6 steps): 11 s on 4 vCPUs (AMD EPYC)", "notes_on_the_results": {"notes": ["Its formation energy is from ω-Ti (space group P6/mmm, lower in r²SCAN+rVV10 than its usual form), α-Ga (space group Cmce) and N₂ molecules."]}}, {"method": "SCAN", "program": "VASP 6.6.1", "values": {"formation energy": -1.348}, "notes_on_the_results": {"notes": ["Its formation energy is from ω-Ti (space group P6/mmm, ferrimagnetic in SCAN, unlike the real metal; SCAN puts this form 27 meV per atom lower than hcp Ti), α-Ga (space group Cmce) and N₂ molecules."]}}], "hybrid functionals": [{"method": "HSE06", "program": "our DFT code", "values": {"formation energy": -1.288}, "vCPU_hours": 1.5, "longest_run": "Our DFT code, HSE06 relaxation (8 atoms, 162 k-points, 4 steps): 1.8 min on 16 vCPUs (Intel Xeon)", "notes_on_the_results": {"notes": ["Its formation energy is from ω-Ti (space group P6/mmm, ferrimagnetic in the lowest state that our search found in HSE06, unlike the real metal; HSE06 puts this form 38 meV per atom lower than hcp Ti), α-Ga (space group Cmce) and N₂ molecules."]}}, {"method": "HSE06+D3", "program": "our DFT code", "values": {"formation energy": -1.391}, "vCPU_hours": 1.4, "longest_run": "Our DFT code, HSE06+D3 relaxation (8 atoms, 162 k-points, 5 steps): 2.4 min on 16 vCPUs (Intel Xeon)", "notes_on_the_results": {"notes": ["Its formation energy is from ω-Ti (space group P6/mmm, ferrimagnetic in the lowest state that our search found in HSE06+D3, unlike the real metal; HSE06+D3 puts this form 37 meV per atom lower than hcp Ti), α-Ga (space group Cmce) and N₂ molecules."]}}, {"method": "HSEsol", "program": "our DFT code", "values": {"formation energy": -1.393}, "vCPU_hours": 0.93, "longest_run": "Our DFT code, HSEsol relaxation (8 atoms, 162 k-points, 5 steps): 56 s on 16 vCPUs (AMD EPYC)", "notes_on_the_results": {"notes": ["Its formation energy is from ω-Ti (space group P6/mmm, ferrimagnetic in the lowest state that our search found in HSEsol, unlike the real metal; HSEsol puts this form 27 meV per atom lower than hcp Ti), α-Ga (space group Cmce) and N₂ molecules."]}}, {"method": "r²SCAN0", "program": "our DFT code", "values": {"formation energy": -1.323}, "vCPU_hours": 1.6, "longest_run": "Our DFT code, r²SCAN0 single point (8 atoms, 162 k-points, spin-polarised): 1.7 min on 16 vCPUs (Intel Xeon)", "notes_on_the_results": {"notes": ["Its formation energy is from ω-Ti (space group P6/mmm, ferrimagnetic in the lowest state that our search found in r²SCAN0, unlike the real metal; r²SCAN0 puts this form 99 meV per atom lower than hcp Ti), α-Ga (space group Cmce) and N₂ molecules."]}}]}}